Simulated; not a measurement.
{"formula": "HfCoPdGa", "space_group": "F-43m", "property": "relaxed structure and formation energy", "method": {"name": "r²SCAN", "program": "dft", "known_error": "On magnetic metals in our tests, it missed measured formation enthalpies by 0.08 eV per atom and volumes by 2% on average. Its competing phases and elements may have used any of our builds. Put on one zero, their energies agreed within 0.13 meV per atom in nine of ten, but about one magnetic run in fifty ended in another state."}, "notes": ["A learned potential took the relaxation's first steps, and DFT finished it. No distortion of lower symmetry was looked for, except any that an order of spins or orbitals brings, so the crystal may be unstable against one.", "The values with spin–orbit coupling rest on a further run, with no atom moved and the spins started along c. All the others leave it out.", "The hull is built from a list of measured and predicted phases of these elements, in the same method. Most of those were relaxed by a learned potential and then loosely by DFT, which in a few left the potential's cell as it was.", "In our tests the cohesive energies of 22 transition metals missed by 0.4 eV per atom on average, and a compound carries its elements' errors in proportion.", "The states at the Fermi level are averaged over about 0.1 eV.", "Our list of phases has no other structure of this formula, so none was compared.", "r²SCAN puts the magnetic metals Cr, Fe and Co too low in energy beside many of their compounds, so one that has been made can seem unstable, most of all where that element is among its competing phases. In our tests, the formation energies of CoSb, Co₂P, Zr₂Co, HfCo₂, FeGe, FeSi and Cr₃Si lay about 0.1 to 0.2 eV per atom above measured ones, but those of Pt's alloys with Cr or Fe (CrPt₃, FePt, FePt₃ and Fe₃Pt) lay about as far below.", "r²SCAN can give a metal moments that are too large, or that the real one lacks, and can choose the wrong order."], "caution": "Some of these results are doubtful; see the notes after them.", "structure": {"cell": {"a": 6.237}, "sites": [["Hf", "4a", 0, 0, 0], ["Co", "4c", 0.25, 0.25, 0.25], ["Pd", "4d", 0.75, 0.75, 0.75], ["Ga", "4b", 0.5, 0.5, 0.5]], "relaxed_in": "r²SCAN", "before_relaxation": {"source": "a calculated one from the Alexandria database", "space_group": "I-4m2", "cell": {"a": 4.051, "c": 7.347}, "sites": [["Hf", "2a", 0, 0, 0], ["Co", "2c", 0, 0.5, 0.25], ["Pd", "2d", 0, 0.5, 0.75], ["Ga", "2b", 0, 0, 0.5]]}}, "values": {"formation_energy_eV_per_atom": -0.565, "energy_above_hull_meV_per_atom": 52, "cohesive_energy_eV_per_atom": 5.07, "band_gap_eV": 0.0, "states_at_fermi_level_per_eV_per_atom": 0.33, "unenhanced_sommerfeld_coefficient_mJ_per_K2_per_mol_of_atoms": 0.77, "density_g_per_cm3": 11.32, "volume_Å3_per_atom": 15.17, "magnetic_order": "antiferromagnetic", "kind_of_order_is_decided_in_this_method": true, "net_moment_μB_per_formula_unit": 0.0, "formation_energy_with_spin_orbit_eV_per_atom": -0.565, "band_gap_with_spin_orbit_eV": 0.0, "states_at_fermi_level_with_spin_orbit_per_eV_per_atom": 0.33, "dimensions_of_bonding": 3, "is_polar": false, "nearest_neighbours_Å": {"Co–Ga": 2.7, "Hf–Co": 2.7, "Hf–Pd": 2.7}, "neighbours": {"Hf": "4 Co at 2.70 Å, 4 Pd at 2.70 Å and 6 Ga at 3.12 Å", "Co": "4 Hf at 2.70 Å, 4 Ga at 2.70 Å and 6 Pd at 3.12 Å", "Pd": "4 Hf at 2.70 Å, 4 Ga at 2.70 Å and 6 Co at 3.12 Å", "Ga": "4 Co at 2.70 Å, 4 Pd at 2.70 Å and 6 Hf at 3.12 Å"}, "lowest_mixture_of_other_formulas": [{"formula": "Co2HfGa", "space_group": "Fm-3m", "share_of_atoms": 0.5, "formation_energy_eV_per_atom": -0.457, "structure_is_from": "the Materials Project"}, {"formula": "HfPdGa", "space_group": "P-62c", "share_of_atoms": 0.25, "formation_energy_eV_per_atom": -0.749, "structure_is_from": "the Materials Project"}, {"formula": "HfPd3", "space_group": "P6_3/mmc", "share_of_atoms": 0.167, "formation_energy_eV_per_atom": -0.881, "structure_is_from": "the Materials Project"}, {"formula": "PdGa", "space_group": "P2_13", "share_of_atoms": 0.083, "formation_energy_eV_per_atom": -0.656, "structure_is_from": "the Materials Project"}], "energy_above_that_mixture_meV_per_atom": 52}, "notes_on_the_results": {"notes": ["The crystal's relaxation moved far from the starting structure.", "The crystal's relaxation began in space group I-4m2 with 4 atoms in the primitive cell, and ended within 0.03 Å of the higher symmetry of space group F-43m.", "The formation energy is relative to hcp Hf, ferromagnetic fcc Co (lower in r²SCAN than its usual form), fcc Pd (ferromagnetic in r²SCAN, unlike the real metal; the moments lower that metal by about 10 meV per Pd atom) and α-Ga.", "In its magnetic order, a distortion strains the crystal by up to 0.3%, which is averaged out in the structure that is given."]}, "run_times": {"relaxation_and_ground_state": ["The learned potential PET-OMat, first guess at the structure, which DFT may not use (4 atoms): 11 s on 4 vCPUs (AMD EPYC).", "r²SCAN single point, 11 runs: from 7 s (4 atoms, 8×8×8 k-mesh, light settings) to 57 s (8 atoms, 288 k-points, spin-polarised, light settings) on 4 vCPUs, summing to 4.8 min.", "r²SCAN single point, 2 runs (spin-polarised): 20 s (8 atoms, 1,728 k-points) and 73 s (16 atoms, 864 k-points) on 16 vCPUs.", "r²SCAN relaxation, 2 runs (4 atoms, spin-polarised): 20 s (600 k-points, 5 steps) and 51 s (9×9×9 k-mesh, 7 steps) on 4 vCPUs (Intel Xeon).", "r²SCAN relaxation, 4 runs (spin-polarised, 5 steps): from 22 s (8 atoms, 288 k-points) to 66 s (4 atoms, 3,456 k-points) on 16 vCPUs, summing to 2.9 min.", "r²SCAN single point with band energies (8 atoms, 1,728 k-points, bands at 186 k-points, spin-polarised): 57 s on 16 vCPUs (Intel Xeon).", "r²SCAN single point with density of states (8 atoms, 245 k-points, 1,960-point k-mesh for the density of states, spin-polarised): 19 s on 16 vCPUs (Intel Xeon).", "r²SCAN+SOC single point with density of states (8 atoms, 245 k-points, 1,960-point k-mesh for the density of states): 76 s on 16 vCPUs (Intel Xeon).", "Together these used 2.3 vCPU-hours."]}}